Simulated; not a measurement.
{"formula": "HfZrZn2In", "space_group": "Amm2", "property": "plasma frequency and Fermi velocity", "method": {"name": "r²SCAN", "program": "The DFT code and BoltzTraP2 26.3.1", "known_error": "In our tests on 28 metals, its plasma frequencies missed the measured ones by 13% in the median and were mostly too high, most of all in the magnets Fe and FeSn, at 1.7 and 2.6 times the measured."}, "notes": ["BoltzTraP2 interpolated the bands from 908 irreducible k-points. The sums over the Fermi surface are at 300 K, without spin–orbit coupling. The plasma frequency is Drude's, unscreened. All electrons are taken to have one mean free path λ, which isn't calculated. Correlations that make electrons heavier are left out."], "values": {"plasma_frequency_eV": 3.5, "rms_fermi_velocity_1e5_m_per_s": 4.61, "resistivity_times_mean_free_path_1e-16_ohm_m2": 19.0, "lowest_plasma_frequency_eV": 3.2, "highest_plasma_frequency_eV": 3.97, "resistivity_times_mean_free_path_along_best_axis_1e-16_ohm_m2": 15.1, "resistivity_times_mean_free_path_along_worst_axis_1e-16_ohm_m2": 21.9}, "structure": {"cell": {"a": 3.201, "b": 4.282, "c": 13.568}, "sites": [["Hf", "2a", 0, 0, 0], ["Zr", "2a", 0, 0, 0.2456], ["Zn", "2b", 0.5, 0, 0.4218], ["Zn", "2b", 0.5, 0, 0.8266], ["In", "2b", 0.5, 0, 0.6227]], "relaxed_in": "r²SCAN", "starting_structure": "a calculated one from the Open Quantum Materials Database"}, "ground_state": {"method": "r²SCAN", "program": "dft", "energy_above_hull_meV_per_atom": 0, "magnetic_order": "none"}, "notes_on_the_results": {"notes": ["The plasma frequency is 3.97 eV along a, 3.28 along b and 3.20 along c, with a root mean square of 3.50. On their own k-mesh, these sums have 0.41 states per eV and atom at the Fermi level.", "The resistivity times λ is 15.1 × 10⁻¹⁶ Ω m² along a, 21.7 along b and 21.9 along c, with a harmonic mean of 19.0."]}, "run_times": {"this_property": ["r²SCAN single point with band energies, 4 runs (5 atoms, 480 k-points): from 21 s (bands at 149 k-points) to 35 s (bands at 320 k-points) on 4 vCPUs (AMD EPYC), summing to 1.9 min.", "r²SCAN single point with band energies (5 atoms, 480 k-points, bands at 908 k-points): 21 s on 16 vCPUs (AMD EPYC).", "BoltzTraP2, band interpolation and Boltzmann transport, 3 runs (5 atoms, 4 bands): from 4 s (360 irreducible k-points) to 8 s (908 irreducible k-points) on 4 vCPUs (AMD EPYC), summing to 19 s.", "Together these used 14 vCPU-minutes."]}}